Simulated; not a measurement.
{"formula": "KCuO", "space_group": "I4/mmm", "property": "electric field gradients and quadrupole couplings", "method": {"name": "r²SCAN", "program": "dft", "known_error": "In our tests on 74 crystals, 83 quadrupole couplings of various elements lay typically 10% from the measured ones, and within 25% four times in five, though small ones can be far off."}, "notes": ["The gradients are for atoms at rest. Vzz is the tensor's principal value of largest size. A coupling is the size of eQVzz/h, for the isotope's tabulated quadrupole moment Q (Stone, IAEA, INDC(NDS)-0833, 2021).", "The remaining notes are on the crystal's structure and ground state.", "r²SCAN puts Cu's and Ag's filled d levels too high, so such a compound's gap is typically 0.8 to 1.5 eV too narrow, and can close."], "caution": "Some of these results are doubtful; see the notes after them.", "structure": {"cell": {"a": 9.246, "c": 5.487}, "sites": [["K", "8i", 0.3105, 0, 0], ["Cu", "8h", 0.3609, 0.3609, 0], ["O", "8j", 0.2218, 0.5, 0]], "relaxed_in": "r²SCAN", "starting_structure": "a measured one from the Crystallography Open Database"}, "values": {"sites": {"K": {"Vzz_1e21_V_per_m2": 2.8, "asymmetry": 0.87, "isotope": "39K", "quadrupole_coupling_size_MHz": 4.09, "highest_NQR_line_MHz": 2.29}, "Cu": {"Vzz_1e21_V_per_m2": -9.12, "asymmetry": 0.09, "Vzz_axis": "at right angles to c (towards a neighbouring O)", "isotope": "63Cu", "quadrupole_coupling_size_MHz": 48.5, "highest_NQR_line_MHz": 24.3}, "O": {"Vzz_1e21_V_per_m2": -5.81, "asymmetry": 0.15, "isotope": "17O", "quadrupole_coupling_size_MHz": 3.59, "highest_NQR_line_MHz": 1.07}}}, "ground_state": {"method": "r²SCAN", "program": "dft", "energy_above_hull_meV_per_atom": 0, "magnetic_order": "none"}, "notes_on_the_results": {"notes": ["Among the atoms of Cu, Vzz lies along 2 different directions.", "By Löwdin's projections, Cu's d orbitals hold 9.63 electrons, and dxy + dx²−y² − (dxz + dyz)/2 − dz² is +0.34, with z along the axis of Vzz. These counts move charge from anions to cations, so they compare only between sites with like neighbours, and to about 0.03 electron. A positive imbalance makes Vzz more positive, but uneven p orbitals, which aren't counted, often outweigh it.", "Where the asymmetry is near 1, Vzz's sign and axis say little."]}, "run_times": {"this_property": ["r²SCAN single point with electric field gradients (12 atoms, 160 k-points): 10 s on 4 vCPUs (AMD EPYC).", "r²SCAN single point (12 atoms, 160 k-points): 13 s on 4 vCPUs (AMD EPYC).", "Together these used 92 vCPU-seconds."]}}